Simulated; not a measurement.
{"formula": "Cs3Mg2Br7", "space_group": "I4/mmm", "property": "electric field gradients and quadrupole couplings", "method": {"name": "r²SCAN+rVV10", "program": "dft", "known_error": "In our tests on 74 crystals, 83 quadrupole couplings of various elements lay typically 10% from the measured ones, and within 25% four times in five, though small ones can be far off."}, "notes": ["The gradients are for atoms at rest. Vzz is the tensor's principal value of largest size. A coupling is the size of eQVzz/h, for the isotope's tabulated quadrupole moment Q (Stone, IAEA, INDC(NDS)-0833, 2021). A site's number counts its element's sites in the structure's order.", "The remaining notes are on the crystal's structure and ground state.", "The gap of a halide in r²SCAN+rVV10 is typically 25 to 35% too narrow, by our tests."], "values": {"sites": {"Cs1": {"Vzz_1e21_V_per_m2": 0.7, "asymmetry": 0.0, "isotope": "133Cs", "quadrupole_coupling_size_MHz": 0.058, "highest_NQR_line_MHz": 0.012}, "Cs2": {"Vzz_1e21_V_per_m2": -0.64, "asymmetry": 0.0, "isotope": "133Cs", "quadrupole_coupling_size_MHz": 0.053, "highest_NQR_line_MHz": 0.011}, "Mg": {"Vzz_1e21_V_per_m2": -0.35, "asymmetry": 0.0, "isotope": "25Mg", "quadrupole_coupling_size_MHz": 1.69, "highest_NQR_line_MHz": 0.506}, "Br1": {"Vzz_1e21_V_per_m2": 19.9, "asymmetry": 0.0, "Vzz_axis": "along c (towards a neighbouring Mg)", "isotope": "79Br", "quadrupole_coupling_size_MHz": 148, "highest_NQR_line_MHz": 74.2}, "Br2": {"Vzz_1e21_V_per_m2": 10.9, "asymmetry": 0.0, "Vzz_axis": "along c (towards a neighbouring Mg)", "isotope": "79Br", "quadrupole_coupling_size_MHz": 81.4, "highest_NQR_line_MHz": 40.7}, "Br3": {"Vzz_1e21_V_per_m2": 18.9, "asymmetry": 0.06, "Vzz_axis": "at right angles to c (towards a neighbouring Mg)", "isotope": "79Br", "quadrupole_coupling_size_MHz": 141, "highest_NQR_line_MHz": 70.7}}}, "structure": {"cell": {"a": 5.35, "c": 28.188}, "sites": [["Cs", "2a", 0, 0, 0], ["Cs", "4e", 0, 0, 0.1824], ["Mg", "4e", 0, 0, 0.4035], ["Br", "2b", 0, 0, 0.5], ["Br", "4e", 0, 0, 0.3099], ["Br", "8g", 0, 0.5, 0.0934]], "relaxed_in": "r²SCAN+rVV10", "starting_structure": "a calculated one from the Alexandria database"}, "ground_state": {"method": "r²SCAN+rVV10", "program": "dft", "energy_above_hull_meV_per_atom": 19, "magnetic_order": "none"}, "notes_on_the_results": {"notes": ["By Löwdin's projections, Br1's p orbital along the axis of Vzz holds 1.84 electrons, and the two across it 1.89 each on average; Br2's p orbital along the axis of Vzz holds 1.82 electrons, and the two across it 1.86 each on average; Br3's p orbital along the axis of Vzz holds 1.84 electrons, and the two across it 1.88 each on average. These counts move charge from anions to cations, so they compare only between sites with like neighbours, and to about 0.03 electron. In our tests an imbalance of under 0.2 electron followed the gradient poorly."]}, "run_times": {"this_property": ["r²SCAN+rVV10 single point with electric field gradients (12 atoms, 100 k-points): 27 s on 4 vCPUs (Intel Xeon).", "r²SCAN+rVV10 single point (12 atoms, 100 k-points): 30 s on 4 vCPUs (Intel Xeon).", "Together these used 3.8 vCPU-minutes."]}}